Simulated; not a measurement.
{"formula": "AgAu7Ga3", "space_group": "C2/m", "property": "orbital make-up of the electronic states", "method": {"name": "r²SCAN, with Löwdin's projections of the states", "program": "our DFT code", "known_error": "In our tests on 61 crystals, our DFT code and VASP agreed within 0.05 eV on a centre and 1 point on a share nine times in ten, but another choice of orbitals often changes a share by 10 to 60% of itself, and typically moves a centre by 0.1 eV, or by 0.3 for an early metal's d and 0.7 for a metal's p."}, "notes": ["Our DFT code projects the states on free atoms' orbitals, made orthogonal by Löwdin's method, and our own script averages over energy, so counts and shares are approximate.", "A shell's centre is the mean energy of the middle 80% of its filled states, over all its element's atoms, and its marks are the means around their 10% and 90% points. Its count includes its share of the bonds, so a formally empty shell has one too.", "Energies are from the Fermi level, and states are counted down to −12 eV, or −17 for Ga 4s and Ga 4p. A shell may have gaps between its marks, so its centre is a mean and needn't be a level. Weight in a distant band can pull a mark far out, and the centre too.", "Densities of states are of both spins, and are converged to about 5%, except beside narrow peaks and in dips. Those at the Fermi level are averaged over about 0.1 eV, so beside a steep edge they take in its tail.", "The rest of the states lies in shells that aren't named, such as most elements' outer s, or in no orbital, as between the atoms. Most metals' empty p shells aren't projected on, so their neighbours' counts and shares take in part of that weight.", "These states are calculated without spin–orbit coupling, which would split Au 5d."], "values": {"filled_shells": {"Ag 4d": {"electrons_per_atom": 9.9, "centre_eV": -4.27, "lower_mark_eV": -5.9, "upper_mark_eV": -3.0}, "Au 5d": {"electrons_per_atom": 9.7, "centre_eV": -4.75, "lower_mark_eV": -6.4, "upper_mark_eV": -3.1}, "Ga 4s": {"electrons_per_atom": 1.4, "centre_eV": -6.69, "lower_mark_eV": -9.6, "upper_mark_eV": -1.3}, "Ga 4p": {"electrons_per_atom": 2.3, "centre_eV": -4.13, "lower_mark_eV": -7.5, "upper_mark_eV": -0.7}}, "states_at_the_fermi_level_per_eV_per_atom": 0.3, "mean_states_per_eV_per_atom_in_ranges_from_the_fermi_level": {"−1.5 to 0 eV": 0.29, "−0.3 to 0 eV": 0.29, "0 to 0.3 eV": 0.3, "0 to 1.5 eV": 0.29}, "shares_at_the_fermi_level_percent": {"Ga 4p": 34, "Au 5d": 19, "Ga 4s": 10, "Ag 4d": 2, "the rest": 35}, "states_at_the_fermi_level_per_eV_per_atom_of_its_element": {"Ag 4d": 0.052, "Au 5d": 0.089, "Ga 4s": 0.12, "Ga 4p": 0.38}}, "structure": {"cell": {"a": 8.366, "b": 9.412, "c": 5.692, "beta": 114.25}, "sites": [["Ag", "2a", 0, 0, 0], ["Au", "2c", 0, 0, 0.5], ["Au", "4i", 0.3173, 0, 0.4549], ["Au", "8j", 0.1773, 0.2694, 0.1791], ["Ga", "2b", 0, 0.5, 0], ["Ga", "4h", 0, 0.2694, 0.5]], "relaxed_in": "r²SCAN", "starting_structure": "a calculated one from the Alexandria database"}, "ground_state": {"method": "r²SCAN", "program": "our DFT code", "energy_above_hull_meV_per_atom": 90, "magnetic_order": "none"}, "notes_on_the_results": {"notes": ["Within 1.5 eV of the Fermi level the density of states, per eV and atom and averaged over about 0.1 eV, is highest (0.33) at −0.95 eV. Within 1.5 eV of the Fermi level it is lowest (0.25) at +0.90 eV."]}, "run_times": {"this_property": ["Our DFT code, r²SCAN single point with density of states (11 atoms, 252 k-points, 1,573-point k-mesh for the density of states): 53 s on 16 vCPUs (Intel Xeon)."]}}